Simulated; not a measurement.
{"material": "amorphous SiO₂/largely crystalline HfO₂ with an oxide layer of 50% Ba and 50% Ca", "family": "dipole layers between amorphous silica and largely crystalline hafnia", "design": {"dopant": "Ca", "codopant": "Ba", "share": 50}, "added_cations_1e14_per_cm2": {"Ba": 3.63, "Ca": 3.63}, "method": "Learned potentials made this structure. NEP89 quenched the two films, and PET-MAD relaxed them, and then, with every mass set to 25 u, melted the middle of the stack at 5000 K, held it at 3200 K for 4.5 ps, cooled it to 1400 K in 9 ps and then to 100 K, and relaxed it. r²SCAN at 500 eV (PAW, Γ point, dipole correction) then relaxed it for up to 12 steps, towards 0.12 eV/Å. Atoms tagged 0 stayed where the potentials put them, and those tagged 2 moved as one body. The undoped stacks' and crystalline oxides' values were calculated beforehand in the DFT code, with the same PAW files. A threshold shift is the vacuum step of a blank, which is the same stack with a layer of HfO₂, less this stack's.", "check_against_measurements": "This method missed its check: for six elements, differences between mean shifts were 0.32 V off, where 0.25 was allowed and predicting no change gives 0.44. That supports a large change's direction, and not its size. The other quantities are unchecked. No measured shift was compared for Ba. No measured shift was compared for Ca.", "limits": "There is no silicon channel, gate metal or fixed charge, and the layer was put at the interface by hand. The potentials have no explicit long-range electrostatics. PET-MAD's energies favour large dipoles more than r²SCAN's do, so it probably exaggerates differences between layers. The slab's free faces can set its gap. The melt's height is fixed by an assumed volume for each oxide, which the added thickness mostly repeats.", "note": "This is one small glass. Its step scatters from glass to glass by 0.6 to 1.2 V, depending on the layer, so only the mean of many is a prediction. A state's shares are as the DFT code divides it among the atoms, and another division would give other shares.", "zero_of_the_shifts": "The blank only adds HfO₂ to HfO₂, which should shift nothing, yet its vacuum step lies 0.26 ± 0.05 V from that of the stack with no layer, for an unknown cause. So the zero of these shifts is unsure by about that much, and those from the blank were mostly more negative than the measured ones.", "threshold_shift_of_all_cells_V": {"mean": -1.093, "standard_error": 0.077, "cells": 128, "mean_from_the_stack_with_no_layer": -0.828}, "r2SCAN": {"vacuum_step_hafnia_less_silica_eV": -0.657, "slab_gap_eV": 4.142, "highest_filled_state_shares": {"O": 0.95, "Si": 0.04, "Hf": 0.0, "Ba": 0.01, "Ca": 0.0}, "lowest_empty_state_shares": {"O": 0.64, "Si": 0.26, "Hf": 0.01, "Ba": 0.06, "Ca": 0.03}, "threshold_shift_V": -0.887, "largest_force_left_eV_per_angstrom": 0.1, "dopants": {"Ba": {"effective_coordination_number": 4.19, "oxygen_bond_angstrom": 2.636, "share_of_its_oxygens_on_Si": 0.61, "share_of_its_oxygens_on_Hf": 0.5}, "Ca": {"effective_coordination_number": 4.73, "oxygen_bond_angstrom": 2.309, "share_of_its_oxygens_on_Si": 0.75, "share_of_its_oxygens_on_Hf": 0.31}}, "Si_O_Si_bridges": 40, "oxygens_on_one_Si": 16, "O_O_bonds": 0}, "structure_from_the_learned_potentials": {"cell_angstrom": [10.5, 10.5, 29.0], "elements": "O Si Si Si O O O Si O O O O O O O Si O O Si Si O O Si O O Si O O Si O Si O Si O Si O O O Si O O O O O Si Si O O O Si O O O O Si O O Si O O O O O Si O Si O Si Si Si O O O O O Hf O Hf O O Hf Hf Hf Hf Hf O O O Hf O O O O Hf O Hf O O O O O O O O O O O O O Hf O Hf Hf O Hf Hf O O O O Hf Hf O O O Hf O O Hf O Hf Hf Hf O O O Hf O O O O Hf O O O O Ba O Ca Ba Ba O Ca O O O Ca Ca Ba O", "tags": "1110101001101010110001001000111010000111111011110110101010000101001110101111211111112121212222212212122212221221222111112111222111222211221221211111111111111111", "positions_angstrom": [[3.031, 1.203, 11.994], [6.172, 8.298, 10.207], [3.428, 7.143, 10.27], [6.634, 8.382, 7.397], [8.204, 7.675, 16.284], [3.826, 2.789, 8.712], [6.987, 8.912, 11.505], [9.465, 2.589, 8.164], [0.504, 2.255, 7.701], [6.897, 7.723, 13.914], [1.231, 0.708, 9.831], [0.215, 10.23, 7.658], [5.726, 0.829, 13.846], [9.564, 5.928, 5.977], [3.73, 9.946, 15.255], [0.152, 10.073, 6.023], [5.853, 4.219, 11.322], [8.254, 5.184, 10.351], [8.408, 1.641, 5.728], [4.251, 2.934, 7.172], [5.741, 6.997, 7.399], [4.952, 1.385, 16.356], [5.97, 5.375, 7.32], [7.142, 5.053, 6.256], [9.744, 4.27, 12.103], [5.689, 0.572, 5.99], [8.088, 7.968, 6.853], [10.138, 7.206, 8.288], [9.562, 2.705, 11.481], [3.824, 5.561, 9.767], [6.645, 5.149, 10.301], [8.391, 1.663, 7.363], [2.911, 4.205, 9.385], [6.766, 9.087, 8.839], [2.854, 0.858, 6.036], [1.548, 0.157, 5.363], [4.211, 0.313, 5.32], [9.379, 2.554, 9.824], [9.364, 5.676, 11.38], [5.546, 7.144, 16.075], [2.457, 3.566, 10.78], [8.9, 9.365, 13.402], [0.176, 6.231, 10.605], [4.683, 4.481, 6.873], [7.941, 8.246, 12.763], [2.458, 10.283, 16.291], [6.358, 9.61, 15.656], [1.596, 4.995, 8.692], [3.076, 2.492, 6.11], [5.268, 5.494, 15.65], [3.106, 7.091, 11.824], [6.43, 4.784, 8.755], [8.799, 6.92, 12.276], [9.149, 4.119, 7.768], [6.832, 8.047, 15.52], [2.651, 0.53, 7.646], [6.299, 6.726, 10.462], [9.586, 7.378, 6.754], [9.504, 0.503, 5.329], [8.792, 3.213, 5.329], [6.974, 1.133, 5.139], [4.526, 8.382, 10.024], [6.045, 9.573, 6.484], [5.204, 0.246, 15.237], [5.433, 1.809, 7.026], [8.686, 4.574, 6.274], [2.082, 7.503, 9.373], [2.106, 2.506, 12.045], [0.846, 6.435, 9.143], [1.196, 0.878, 8.28], [10.167, 8.035, 18.149], [10.424, 8.464, 5.857], [6.758, 0.25, 18.196], [1.477, 9.053, 15.94], [1.433, 2.699, 20.205], [8.423, 6.796, 18.537], [10.212, 1.295, 22.046], [3.258, 3.898, 19.794], [4.88, 7.906, 20.184], [9.959, 5.462, 18.059], [5.139, 1.478, 18.368], [10.182, 4.086, 19.686], [10.242, 9.342, 19.762], [6.674, 9.434, 19.764], [6.712, 5.074, 23.434], [1.676, 5.108, 19.358], [4.963, 9.026, 23.799], [4.819, 10.443, 19.744], [4.963, 7.658, 22.328], [1.528, 10.462, 19.955], [3.208, 3.823, 21.848], [6.712, 6.541, 22.04], [10.215, 3.823, 21.851], [10.211, 5.072, 23.437], [3.21, 1.294, 22.043], [8.488, 1.37, 18.295], [4.959, 3.776, 23.799], [1.464, 9.022, 23.8], [6.663, 8.007, 18.39], [10.211, 6.542, 22.044], [1.441, 7.901, 20.123], [1.464, 3.776, 23.811], [1.461, 0.965, 23.861], [8.462, 0.969, 23.86], [2.984, 10.302, 17.868], [8.458, 6.22, 23.858], [6.719, 3.821, 21.851], [4.963, 0.967, 23.853], [5.039, 2.676, 20.17], [4.962, 2.408, 22.327], [6.719, 9.071, 21.845], [1.409, 1.386, 18.497], [1.461, 7.657, 22.326], [1.461, 6.219, 23.858], [8.462, 7.659, 22.326], [1.25, 6.663, 18.114], [3.21, 2.55, 18.292], [1.6, 6.05, 16.334], [1.69, 1.208, 16.314], [10.284, 2.743, 18.166], [10.212, 10.319, 23.431], [3.17, 9.112, 19.664], [8.518, 2.723, 20.111], [8.489, 5.267, 20.049], [3.214, 6.543, 22.044], [6.714, 10.322, 23.43], [10.214, 9.072, 21.844], [8.498, 10.46, 19.916], [6.794, 4.104, 19.712], [8.514, 7.955, 20.202], [1.461, 2.41, 22.335], [8.464, 2.412, 22.333], [3.211, 10.319, 23.43], [8.467, 3.777, 23.81], [10.257, 0.16, 18.139], [6.548, 4.685, 15.246], [3.211, 5.071, 23.435], [6.715, 1.293, 22.04], [6.797, 2.773, 18.187], [4.964, 6.219, 23.861], [8.465, 9.026, 23.801], [5.105, 6.659, 18.401], [3.211, 9.071, 21.843], [4.867, 5.182, 19.765], [6.891, 5.5, 18.144], [4.451, 5.161, 17.04], [1.402, 9.728, 11.611], [0.503, 2.074, 12.005], [9.779, 9.429, 16.223], [8.708, 4.079, 15.991], [2.634, 3.624, 15.749], [8.333, 1.999, 12.219], [7.982, 0.832, 14.084], [3.231, 7.588, 18.129], [8.631, 1.297, 16.253], [2.481, 3.473, 13.272], [3.924, 5.045, 12.395], [3.051, 7.448, 15.425], [5.587, 1.601, 11.394], [4.124, 5.616, 14.517]]}, "structure_after_r2SCAN": {"cell_angstrom": [10.5, 10.5, 29.0], "elements": "O Si Si Si O O O Si O O O O O O O Si O O Si Si O O Si O O Si O O Si O Si O Si O Si O O O Si O O O O O Si Si O O O Si O O O O Si O O Si O O O O O Si O Si O Si Si Si O O O O O Hf O Hf O O Hf Hf Hf Hf Hf O O O Hf O O O O Hf O Hf O O O O O O O O O O O O O Hf O Hf Hf O Hf Hf O O O O Hf Hf O O O Hf O O Hf O Hf Hf Hf O O O Hf O O O O Hf O O O O Ba O Ca Ba Ba O Ca O O O Ca Ca Ba O", "tags": "1110101001101010110001001000111010000111111011110110101010000101001110101111211111112121212222212212122212221221222111112111222111222211221221211111111111111111", "positions_angstrom": [[3.033, 1.228, 11.91], [6.211, 8.262, 10.199], [3.412, 7.15, 10.341], [6.634, 8.382, 7.397], [8.408, 7.476, 15.889], [3.826, 2.789, 8.712], [7.11, 8.913, 11.401], [9.465, 2.589, 8.164], [0.504, 2.255, 7.701], [6.981, 7.556, 13.646], [1.214, 0.693, 9.825], [0.215, 10.23, 7.658], [5.861, 0.547, 13.448], [9.564, 5.928, 5.977], [3.895, 9.761, 14.827], [0.152, 10.073, 6.023], [5.92, 4.149, 11.269], [8.311, 5.145, 10.286], [8.408, 1.641, 5.728], [4.251, 2.934, 7.172], [5.741, 6.997, 7.399], [5.175, 1.198, 15.934], [5.97, 5.375, 7.32], [7.142, 5.053, 6.256], [9.734, 4.237, 12.108], [5.689, 0.572, 5.99], [8.088, 7.968, 6.853], [10.138, 7.206, 8.288], [9.56, 2.69, 11.441], [3.794, 5.555, 9.854], [6.703, 5.12, 10.292], [8.391, 1.663, 7.363], [2.895, 4.218, 9.335], [6.766, 9.087, 8.839], [2.854, 0.858, 6.036], [1.548, 0.157, 5.363], [4.211, 0.313, 5.32], [9.402, 2.564, 9.798], [9.445, 5.614, 11.296], [5.711, 6.959, 15.814], [2.317, 3.543, 10.651], [9.014, 9.298, 13.289], [0.29, 6.029, 10.509], [4.683, 4.481, 6.873], [8.055, 8.203, 12.608], [2.537, 10.226, 15.704], [6.524, 9.436, 15.364], [1.69, 5.047, 8.519], [3.076, 2.492, 6.11], [5.312, 5.339, 15.412], [3.105, 7.104, 11.912], [6.43, 4.784, 8.755], [8.979, 6.945, 12.094], [9.149, 4.119, 7.768], [6.976, 7.866, 15.258], [2.651, 0.53, 7.646], [6.354, 6.694, 10.479], [9.586, 7.378, 6.754], [9.504, 0.503, 5.329], [8.792, 3.213, 5.329], [6.974, 1.133, 5.139], [4.56, 8.334, 10.085], [6.045, 9.573, 6.484], [5.36, 0.02, 14.864], [5.433, 1.809, 7.026], [8.686, 4.574, 6.274], [2.093, 7.513, 9.416], [2.082, 2.507, 11.952], [0.897, 6.426, 9.073], [1.196, 0.878, 8.28], [10.434, 8.027, 17.66], [10.424, 8.464, 5.857], [7.092, 0.249, 17.766], [1.497, 9.213, 14.99], [1.75, 2.686, 19.73], [8.72, 6.745, 18.084], [10.523, 1.283, 21.57], [3.594, 3.851, 19.295], [5.205, 7.932, 19.742], [10.276, 5.43, 17.595], [5.504, 1.505, 17.874], [10.525, 4.051, 19.201], [10.52, 9.317, 19.298], [6.943, 9.411, 19.291], [7.023, 5.062, 22.959], [2.023, 5.036, 18.762], [5.274, 9.014, 23.323], [5.035, 10.41, 19.104], [5.274, 7.646, 21.853], [1.81, 10.449, 19.54], [3.519, 3.811, 21.373], [7.023, 6.529, 21.564], [10.526, 3.811, 21.376], [10.522, 5.06, 22.962], [3.521, 1.282, 21.568], [8.82, 1.35, 17.891], [5.27, 3.764, 23.324], [1.776, 9.01, 23.325], [6.948, 7.985, 17.934], [10.522, 6.53, 21.568], [1.69, 7.869, 19.653], [1.775, 3.763, 23.336], [1.772, 0.953, 23.385], [8.773, 0.957, 23.384], [2.868, 10.014, 17.311], [8.769, 6.208, 23.382], [7.03, 3.809, 21.376], [5.274, 0.955, 23.377], [5.378, 2.652, 19.685], [5.274, 2.396, 21.852], [7.03, 9.059, 21.37], [1.705, 1.309, 18.021], [1.772, 7.645, 21.85], [1.772, 6.207, 23.383], [8.774, 7.647, 21.851], [1.541, 6.699, 17.661], [3.523, 2.41, 17.855], [1.778, 6.323, 15.805], [1.965, 1.229, 15.822], [10.62, 2.716, 17.681], [10.523, 10.307, 22.956], [3.42, 9.087, 19.185], [8.847, 2.699, 19.64], [8.81, 5.234, 19.582], [3.525, 6.531, 21.568], [7.025, 10.31, 22.955], [10.525, 9.059, 21.369], [8.792, 10.433, 19.488], [7.105, 4.092, 19.264], [8.817, 7.928, 19.73], [1.772, 2.398, 21.859], [8.775, 2.4, 21.857], [3.522, 10.306, 22.955], [8.778, 3.765, 23.334], [10.528, 0.119, 17.672], [6.53, 4.493, 14.892], [3.522, 5.059, 22.96], [7.027, 1.281, 21.565], [7.149, 2.789, 17.694], [5.275, 6.207, 23.386], [8.776, 9.013, 23.326], [5.364, 6.631, 18.049], [3.522, 9.058, 21.368], [5.199, 5.165, 19.43], [7.156, 5.471, 17.711], [4.583, 4.978, 16.841], [1.27, 9.822, 11.753], [0.481, 2.046, 11.986], [9.903, 9.344, 15.752], [8.746, 4.048, 15.575], [2.458, 3.786, 15.586], [8.3, 1.98, 12.086], [8.049, 0.773, 13.876], [3.517, 7.505, 17.796], [8.882, 1.28, 15.853], [2.45, 3.516, 13.133], [4.0, 4.902, 12.264], [3.019, 7.478, 14.409], [5.615, 1.52, 11.16], [4.149, 5.535, 14.315]]}, "run_times": ["melt and quench of 2 cells with the learned potential PET-MAD, 64 runs (160 atoms): 1,966 to 6,242 s each on 4 vCPUs (AMD EPYC, Intel Xeon).", "r²SCAN relaxation, 128 runs (160 atoms): 118 to 1,112 s each on 16 vCPUs (AMD EPYC, Intel Xeon).", "HSE06 single point, 4 runs (160 atoms): 519 to 1,405 s each on 16 vCPUs (AMD EPYC, Intel Xeon)."]}